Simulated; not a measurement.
{"formula": "BaSrMnTe3", "space_group": "Cmcm", "property": "effective masses", "method": {"name": "r²SCAN+rVV10 without spin–orbit coupling or phonons, as the bare bands' conductivity masses, averaged over each edge's carriers at 300 K", "program": "The DFT code and BoltzTraP2 26.3.1", "known_error": "We have no test on magnets, whose masses depend strongly on the functional."}, "notes": ["A carrier's mass is the harmonic mean over directions.", "The distance to the next band is the least at one k-point, among the states within 0.1 eV of the edge.", "The masses are averaged over magnetic domains.", "Spin–orbit coupling on its heavy atoms can change the masses markedly.", "The moments are held in their order, which a real crystal may have lost at 300 K. Another order, even of nearly the same energy, can halve or double a heavy mass.", "The remaining notes are on the crystal's structure and ground state.", "Without a U, the gap in r²SCAN+rVV10 of a compound with moments on an open d shell can be several times too narrow.", "With spin–orbit coupling a gap in r²SCAN+rVV10 is usually too narrow, so it needn't be nearer the real one than the gap without.", "r²SCAN+rVV10 can choose the wrong magnetic order, or give one to a crystal that really has none."], "caution": "The crystal's structure or ground state is in some doubt; see the notes after the results.", "values": {"electron_mass_mₑ": 0.54, "electron_masses_by_direction_mₑ": {"along a": 0.37, "along b": 0.64, "along c": 0.74}, "electron_density_of_states_mass_mₑ": 0.54, "effective_density_of_conduction_states_at_300_K_per_cm3": 9.9e+18, "distance_to_the_next_conduction_band_of_its_spin_eV": 0.3, "hole_mass_mₑ": 2.7, "hole_masses_by_direction_mₑ": {"along b": 1.5, "along a": 4.0, "along c": 5.2}, "hole_density_of_states_mass_mₑ": 3.4, "effective_density_of_valence_states_at_300_K_per_cm3": 1.6e+20, "distance_to_the_next_valence_band_of_its_spin_eV": 0.0}, "structure": {"cell": {"a": 4.623, "b": 15.006, "c": 12.303}, "sites": [["Ba", "4c", 0, 0.2497, 0.25], ["Sr", "4a", 0, 0, 0], ["Mn", "4c", 0, 0.5342, 0.25], ["Te", "4c", 0, 0.9283, 0.25], ["Te", "8f", 0, 0.3557, 0.5755]], "relaxed_in": "r²SCAN+rVV10", "starting_structure": "a calculated one from the Open Quantum Materials Database"}, "ground_state": {"method": "r²SCAN+rVV10", "program": "dft", "energy_above_hull_meV_per_atom": 28, "magnetic_order": "antiferromagnetic"}, "notes_on_the_results": {"notes": ["The magnetic cell is twice as large as the crystal's primitive cell. That folds the bands, so the next band can be the same one, brought from another wavevector.", "The remaining notes are on the crystal's structure and ground state.", "The ground state's band edges weren't searched for again with spin–orbit coupling, so its gap with that may be too wide."]}, "run_times": {"this_property": ["r²SCAN+rVV10 single point with band energies, 6 runs (24 atoms, 48 k-points, spin-polarised): from 52 s (bands at 26 k-points) to 6.2 min (bands at 320 k-points) on 16 vCPUs (AMD EPYC), summing to 20 min.", "BoltzTraP2, band interpolation and Boltzmann transport (24 atoms, 18 bands, 594 irreducible k-points): 16 s on 4 vCPUs (AMD EPYC).", "Together these used 5.3 vCPU-hours."]}}